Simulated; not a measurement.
{"formula": "AgTeO4", "space_group": "C2/c", "property": "effective masses", "method": {"name": "r²SCAN without spin–orbit coupling or phonons, as the bare bands' conductivity masses, averaged over each edge's carriers at 300 K", "program": "The DFT code and BoltzTraP2 26.3.1", "known_error": "We have no test on magnets or on bands as narrow as its holes', whose masses depend strongly on the functional, and whose real carriers often hop as small polarons."}, "notes": ["A carrier's mass is the harmonic mean over directions.", "The distance to the next band is the least at one k-point, among the states within 0.1 eV of the edge.", "The masses are averaged over magnetic domains.", "The moments are held in their order, which a real crystal may have lost at 300 K. Another order, even of nearly the same energy, can halve or double a heavy mass.", "The remaining notes are on the crystal's structure and ground state.", "r²SCAN can choose the wrong magnetic order, or give one to a crystal that really has none."], "caution": "Some of these results are doubtful; see the notes after them.", "structure": {"cell": {"a": 6.702, "b": 11.4, "c": 4.952, "beta": 124.52}, "sites": [["Ag", "4e", 0, 0.1674, 0.25], ["Te", "4e", 0, 0.5796, 0.25], ["O", "8f", 0.18, 0.3049, 0.7088], ["O", "8f", 0.2029, 0.4555, 0.2202]], "relaxed_in": "r²SCAN", "starting_structure": "a calculated one from the Alexandria database"}, "values": {"electron_mass_mₑ": 1.6, "electron_masses_by_direction_mₑ": {"along a": 0.84, "along b": 3.0, "normal to the ab plane": 3.3}, "electron_density_of_states_mass_mₑ": 2.2, "effective_density_of_conduction_states_at_300_K_per_cm3": 8.3e+19, "distance_to_the_next_conduction_band_of_its_spin_eV": 0.21, "hole_mass_mₑ": 3.2, "hole_masses_by_direction_mₑ": {"at 19° from a": 2.0, "at 19° from the normal to the ab plane": 3.9, "along b": 6.1}, "hole_density_of_states_mass_mₑ": 8.7, "effective_density_of_valence_states_at_300_K_per_cm3": 6.4e+20, "distance_to_the_next_valence_band_of_its_spin_eV": 0.01}, "ground_state": {"method": "r²SCAN", "program": "dft", "energy_above_hull_meV_per_atom": 84, "magnetic_order": "antiferromagnetic"}, "notes_on_the_results": {"notes": ["The gap of these bands, 0.43 eV, is well under HSE06's, 1.74, so their edges may be other states than the real ones, or have other shapes.", "The magnetic cell is twice as large as the crystal's primitive cell. That folds the bands, so the next band can be the same one, brought from another wavevector.", "The remaining notes are on the crystal's structure and ground state.", "The crystal lies 84 meV per atom above another structure of this formula, one built by analogy with a form of AgNpO₄, in space group P2_1/c.", "Without a U, the gap in r²SCAN of a compound with moments on an open d shell can be several times too narrow."]}, "run_times": {"this_property": ["r²SCAN single point with band energies, 6 runs (24 atoms, 144 k-points, spin-polarised): from 72 s (bands at 1 k-point) to 3.7 min (bands at 320 k-points) on 16 vCPUs (Intel Xeon), summing to 13 min.", "BoltzTraP2, band interpolation and Boltzmann transport (24 atoms, 12 bands, 620 irreducible k-points): 9 s on 4 vCPUs (AMD EPYC).", "Together these used 3.4 vCPU-hours."]}}